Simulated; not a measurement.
{"formula": "ZnCr2O4", "space_group": "Fd-3m", "property": "cell", "units": {"volume": "Å³ per atom", "a": "Å"}, "notes": ["The measured volume is a single paper's, mostly at room temperature, and other papers' can differ from it by 1 or 2%.", "A calculated cell leaves out zero-point and thermal expansion, unless its method names them.", "The starting structure is a measured one from the Crystallography Open Database, with 14 atoms in the primitive cell.", "The ground states with a U are in r²SCAN+U (U = 1 eV on Cr) and PBE+U (U = 2.8 eV on Cr).", "Each ground state has the lowest of a few collinear magnetic orders, which needn't be the real crystal's.", "A method without structure_from relaxed the crystal itself. Its time sums all of its runs on this crystal, with any search of magnetic orders. A method with structure_from starts from that ground state, whose runs its time leaves out, and so does one with relaxed_again_from, which then relaxes the crystal by its own method. Runs on elements and free atoms, which many crystals share, are mostly left out too. Machines differ, so like runs' times can differ severalfold. K-points are counted before symmetry."], "calculated": {"learned potentials": [{"method": "PET-OMATPES (a learned potential that was trained on r²SCAN), at its own relaxed structure and not DFT's", "program": "UPET 0.3.1; MACE 0.3.16; ASE 3.30", "calculation": "a look by learned potentials", "values": {"volume": 10.36}, "vCPU_hours": 0.35, "longest_run": "The learned potentials MACE-MPA-0, PET-MAD, PET-OMat and PET-OMATPES, relaxation in each (70 atoms): 1.9 min on 4 vCPUs (AMD EPYC)"}], "the local density approximation": [{"method": "LDA", "program": "our DFT code", "values": {"volume": 9.71, "a": 8.163}, "magnetic_order": "antiferromagnetic", "vCPU_hours": 2.9, "longest_run": "Our DFT code, LDA relaxation (28 atoms, 150 k-points, spin-polarised, 9 steps): 3.1 min on 16 vCPUs (Intel Xeon)"}], "GGAs": [{"method": "AM05", "program": "VASP 6.6.1", "values": {"volume": 10.11, "a": 8.272}, "magnetic_order": "antiferromagnetic"}, {"method": "BLYP", "program": "our DFT code", "values": {"volume": 10.86, "a": 8.472}, "magnetic_order": "antiferromagnetic", "vCPU_hours": 2.9, "longest_run": "Our DFT code, BLYP single point with band energies (28 atoms, 150 k-points, bands at 65 k-points, spin-polarised): 2.4 min on 16 vCPUs (Intel Xeon)"}, {"method": "PBE", "program": "VASP 6.6.1", "values": {"volume": 10.53, "a": 8.386}, "magnetic_order": "antiferromagnetic"}, {"method": "PBE", "program": "our DFT code", "values": {"volume": 10.51, "a": 8.381}, "magnetic_order": "antiferromagnetic", "vCPU_hours": 2.4, "longest_run": "Our DFT code, PBE single point with band energies (28 atoms, 150 k-points, bands at 65 k-points, spin-polarised): 3.9 min on 16 vCPUs (Intel Xeon)"}, {"method": "PBEsol", "program": "our DFT code", "values": {"volume": 10.08, "a": 8.265}, "magnetic_order": "antiferromagnetic", "vCPU_hours": 2.4, "longest_run": "Our DFT code, PBEsol single point with band energies (28 atoms, 150 k-points, bands at 19 k-points, spin-polarised): 1.9 min on 16 vCPUs (Intel Xeon)"}, {"method": "PBEsol", "program": "VASP 6.6.1", "values": {"volume": 10.09, "a": 8.268}, "magnetic_order": "antiferromagnetic"}, {"method": "revPBE", "program": "our DFT code", "values": {"volume": 10.75, "a": 8.445}, "magnetic_order": "antiferromagnetic", "vCPU_hours": 2.1, "longest_run": "Our DFT code, revPBE single point with band energies (28 atoms, 150 k-points, bands at 65 k-points, spin-polarised): 2.7 min on 16 vCPUs (Intel Xeon)"}, {"method": "RPBE", "program": "our DFT code", "values": {"volume": 10.84, "a": 8.468}, "magnetic_order": "antiferromagnetic", "vCPU_hours": 2.3, "longest_run": "Our DFT code, RPBE single point with band energies (28 atoms, 150 k-points, bands at 34 k-points, spin-polarised): 2.0 min on 16 vCPUs (Intel Xeon)"}, {"method": "PBEsol, at 300 K with vibrations, on the crystal relaxed again in that", "program": "Our DFT code; the learned potential PET-OMat", "relaxed_again_from": "r²SCAN+U", "calculation": "quasi-harmonic phonons", "magnetic_order_of_its_ground_state": "antiferromagnetic", "notes": ["Learned potentials only chose its wavevectors and screened its stability."], "values": {"volume": 10.17}, "details": {"volume": "and 10.08 without them"}, "vCPU_hours": 25, "longest_run": "Our DFT code, PBEsol single point (56 atoms, 48 k-points, spin-polarised): 5.9 min on 16 vCPUs (Intel Xeon)"}], "GGAs with dispersion forces": [{"method": "BEEF-vdW", "program": "VASP 6.6.1", "values": {"volume": 10.7, "a": 8.431}, "magnetic_order": "antiferromagnetic"}, {"method": "optB86b-vdW", "program": "VASP 6.6.1", "values": {"volume": 10.3, "a": 8.324}, "magnetic_order": "antiferromagnetic"}, {"method": "optB88-vdW", "program": "VASP 6.6.1", "values": {"volume": 10.41, "a": 8.354}, "magnetic_order": "antiferromagnetic"}, {"method": "PBE+D3", "program": "our DFT code", "values": {"volume": 10.32, "a": 8.33}, "magnetic_order": "antiferromagnetic", "vCPU_hours": 2.2, "longest_run": "Our DFT code, PBE+D3 relaxation (28 atoms, 36 k-points, spin-polarised, 6 steps): 2.6 min on 16 vCPUs (Intel Xeon)"}, {"method": "rev-vdW-DF2", "program": "VASP 6.6.1", "values": {"volume": 10.32, "a": 8.329}, "magnetic_order": "antiferromagnetic"}, {"method": "revPBE+D3", "program": "our DFT code", "values": {"volume": 10.36, "a": 8.34}, "magnetic_order": "antiferromagnetic", "vCPU_hours": 1.6, "longest_run": "Our DFT code, revPBE+D3 relaxation (28 atoms, 36 k-points, spin-polarised, 6 steps): 1.9 min on 16 vCPUs (Intel Xeon)"}, {"method": "rVV10", "program": "VASP 6.6.1", "values": {"volume": 10.64, "a": 8.415}, "magnetic_order": "antiferromagnetic"}, {"method": "vdW-DF-cx", "program": "VASP 6.6.1", "values": {"volume": 10.19, "a": 8.293}, "magnetic_order": "antiferromagnetic"}, {"method": "vdW-DF2", "program": "VASP 6.6.1", "values": {"volume": 11.11, "a": 8.538}, "magnetic_order": "antiferromagnetic"}, {"method": "vdW-DF3-opt2", "program": "VASP 6.6.1", "values": {"volume": 10.27, "a": 8.316}, "magnetic_order": "antiferromagnetic"}], "meta-GGAs": [{"method": "LAK", "program": "VASP 6.6.1", "values": {"volume": 10.62, "a": 8.409}, "magnetic_order": "antiferromagnetic"}, {"method": "MS2", "program": "VASP 6.6.1", "values": {"volume": 10.26, "a": 8.312}, "magnetic_order": "antiferromagnetic"}, {"method": "revTPSS", "program": "VASP 6.6.1", "values": {"volume": 10.35, "a": 8.339}, "magnetic_order": "antiferromagnetic"}, {"method": "r²SCAN", "program": "our DFT code", "values": {"volume": 10.27, "a": 8.316}, "magnetic_order": "antiferromagnetic", "vCPU_hours": 2.4, "longest_run": "Our DFT code, r²SCAN relaxation (28 atoms, 36 k-points, spin-polarised, 5 steps): 2.4 min on 16 vCPUs (Intel Xeon)"}, {"method": "r²SCAN", "program": "VASP 6.6.1", "values": {"volume": 10.3, "a": 8.323}, "magnetic_order": "antiferromagnetic"}, {"method": "r²SCAN", "program": "ABINIT 10.8.3", "values": {"volume": 10.29, "a": 8.322}, "magnetic_order": "antiferromagnetic"}, {"method": "r²SCAN+D3", "program": "our DFT code", "values": {"volume": 10.19, "a": 8.294}, "magnetic_order": "antiferromagnetic", "vCPU_hours": 2.7, "longest_run": "Our DFT code, r²SCAN+D3 relaxation (28 atoms, 36 k-points, spin-polarised, 7 steps): 3.3 min on 16 vCPUs (Intel Xeon)"}, {"method": "r²SCAN+D4", "program": "our DFT code", "values": {"volume": 10.21, "a": 8.3}, "magnetic_order": "antiferromagnetic", "vCPU_hours": 2.3, "longest_run": "Our DFT code, r²SCAN+D4 relaxation (28 atoms, 36 k-points, spin-polarised, 8 steps): 2.2 min on 16 vCPUs (Intel Xeon)"}, {"method": "r²SCAN+rVV10", "program": "our DFT code", "values": {"volume": 10.19, "a": 8.294}, "magnetic_order": "antiferromagnetic", "vCPU_hours": 2.2, "longest_run": "Our DFT code, r²SCAN+rVV10 single point with band energies (28 atoms, 150 k-points, bands at 65 k-points, spin-polarised): 2.8 min on 16 vCPUs (Intel Xeon)"}, {"method": "SCAN", "program": "VASP 6.6.1", "values": {"volume": 10.22, "a": 8.304}, "magnetic_order": "antiferromagnetic"}], "functionals with a Hubbard U": [{"method": "PBE+U", "program": "our DFT code", "values": {"volume": 10.68, "a": 8.427}, "magnetic_order": "antiferromagnetic", "vCPU_hours": 1.9, "longest_run": "Our DFT code, PBE+U relaxation (28 atoms, 36 k-points, spin-polarised, 5 steps): 96 s on 16 vCPUs (Intel Xeon)"}, {"method": "r²SCAN+U", "program": "our DFT code", "values": {"volume": 10.32, "a": 8.33}, "magnetic_order": "antiferromagnetic", "vCPU_hours": 3.0, "longest_run": "Our DFT code, r²SCAN+U single point with band energies (28 atoms, 150 k-points, bands at 65 k-points, spin-polarised): 3.0 min on 16 vCPUs (Intel Xeon)"}, {"method": "r²SCAN+U, at 300 K with vibrations", "program": "Our DFT code; the learned potential PET-OMat", "structure_from": "r²SCAN+U", "calculation": "quasi-harmonic phonons", "magnetic_order_of_its_ground_state": "antiferromagnetic", "notes": ["Learned potentials only chose its wavevectors and screened its stability."], "values": {"volume": 10.42}, "details": {"volume": "and 10.32 without them"}, "vCPU_hours": 5.8, "longest_run": "Our DFT code, r²SCAN+U single point (28 atoms, 72 k-points, spin-polarised): 4.4 min on 4 vCPUs (Intel Xeon)"}], "hybrid functionals": [{"method": "B3LYP", "program": "our DFT code", "values": {"volume": 10.56, "a": 8.395}, "magnetic_order": "antiferromagnetic", "vCPU_hours": 15, "longest_run": "Our DFT code, B3LYP relaxation (28 atoms, 32 k-points, spin-polarised, 5 steps): 27 min on 16 vCPUs (Intel Xeon)"}, {"method": "HSE06", "program": "our DFT code", "values": {"volume": 10.29, "a": 8.321}, "magnetic_order": "antiferromagnetic", "vCPU_hours": 14, "longest_run": "Our DFT code, HSE06 relaxation (28 atoms, 32 k-points, spin-polarised, 4 steps): 19 min on 16 vCPUs (Intel Xeon)"}, {"method": "HSE06+D3", "program": "our DFT code", "values": {"volume": 10.09, "a": 8.268}, "magnetic_order": "antiferromagnetic", "vCPU_hours": 11, "longest_run": "Our DFT code, HSE06+D3 relaxation (28 atoms, 32 k-points, spin-polarised, 4 steps): 13 min on 16 vCPUs (Intel Xeon)"}, {"method": "HSEsol", "program": "our DFT code", "values": {"volume": 10.01, "a": 8.245}, "magnetic_order": "antiferromagnetic", "vCPU_hours": 12, "longest_run": "Our DFT code, HSEsol single point (28 atoms, 32 k-points, spin-polarised): 9.9 min on 16 vCPUs (Intel Xeon)"}, {"method": "PBE0", "program": "our DFT code", "values": {"volume": 10.28, "a": 8.319}, "magnetic_order": "antiferromagnetic", "vCPU_hours": 11, "longest_run": "Our DFT code, PBE0 relaxation (28 atoms, 32 k-points, spin-polarised, 4 steps): 9.3 min on 16 vCPUs (Intel Xeon)"}, {"method": "r²SCAN0", "program": "our DFT code", "values": {"volume": 10.16, "a": 8.286}, "magnetic_order": "antiferromagnetic", "vCPU_hours": 13, "longest_run": "Our DFT code, r²SCAN0 relaxation (28 atoms, 32 k-points, spin-polarised, 4 steps): 15 min on 16 vCPUs (Intel Xeon)"}, {"method": "r²SCANh", "program": "our DFT code", "values": {"volume": 10.23, "a": 8.304}, "magnetic_order": "antiferromagnetic", "vCPU_hours": 16, "longest_run": "Our DFT code, r²SCANh relaxation (28 atoms, 32 k-points, spin-polarised, 4 steps): 23 min on 16 vCPUs (Intel Xeon)"}]}, "without_a_value": [{"methods": ["r²SCAN-L in VASP"], "why": "Our set-up doesn't run it."}, {"methods": ["OFR2 in VASP"], "why": "Our set-up doesn't run it."}, {"methods": ["AFQMC on the volume"], "why": "Our set-up doesn't run it: As it's set up here, AFQMC walks closed shells at one k-point, so it takes only an insulator without moments, and this crystal isn't one."}]}